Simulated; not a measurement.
{"formula": "AgNbO3", "space_group": "Pbcm", "property": "refractive index and optical absorption", "method": {"name": "r²SCAN by independent particles, moved to HSE06's gap, without excitons, local fields, phonons or spin–orbit coupling", "program": "dft", "known_error": "In our tests on 54 crystals with direct gaps over 1.2 eV, it missed the refractive index measured below the gap by 3% on average, while Abbe numbers were about a quarter too high, and absorption near the edge was often only half the measured."}, "notes": ["The onsets share the error of HSE06's gap. In our tests on 25 oxides of early transition metals to which it gave 2 to 4 eV, HSE06 missed the measured gap, mostly an edge of absorption, by 0.4 eV on average, and was usually too wide.", "Coordinates of k are in the reciprocal axes of the conventional cell.", "The remaining notes are on the crystal's structure and ground state.", "A real form can lie above another if it is made at high pressure or temperature. DFT can also misrank two forms, as r²SCAN puts rutile above anatase, and hcp Co above bcc.", "r²SCAN puts Cu's and Ag's filled d levels too high, so such a compound's gap is typically 0.8 to 1.5 eV too narrow, and can close."], "values": {"refractive_index_at_long_wavelengths": 2.36, "electronic_permittivity": 5.56, "refractive_index_at_589_nm": 2.46, "refractive_index_at_589_nm_by_polarisation": {"along a": 2.48, "along b": 2.4, "along c": 2.5}, "birefringence_at_long_wavelengths": 0.082, "birefringence_at_589_nm": 0.104, "abbe_number": 16, "onset_of_direct_absorption_at_1_per_μm_eV": 3.25, "onset_above_band_gap_eV": 0.09, "onset_of_direct_absorption_at_10_per_μm_eV": 3.79, "direct_absorption_at_589_nm_per_μm": 0, "efficiency_of_an_ideal_solar_cell_0.5_μm_thick_by_direct_absorption_percent": 2.5}, "structure": {"cell": {"a": 5.575, "b": 5.639, "c": 15.579}, "sites": [["Ag", "4c", 0.2414, 0.25, 0], ["Ag", "4d", 0.2377, 0.2201, 0.25], ["Nb", "8e", 0.2565, 0.7182, 0.125], ["O", "4c", 0.8088, 0.25, 0], ["O", "4d", 0.3052, 0.7714, 0.25], ["O", "8e", 0.0415, 0.034, 0.6398], ["O", "8e", 0.461, 0.0413, 0.1102]], "relaxed_in": "r²SCAN", "starting_structure": "a measured one from the Crystallography Open Database"}, "measured": ["The measured optical gap is about 2.8 eV, at an unstated temperature, by optical absorption, on a polycrystal, taken here to be of the form with space group Pbcm (Luo et al., Nature Communications, 2020).", "A measured optical gap includes the effect of vibrations, which usually narrow it, by as much as 1 eV in the widest gaps. The exciton's binding lowers it too, and only some calculations include that. It can lie above a calculated one where the gap is indirect or forbidden, or where it is read from a Tauc plot, which depends on the kind of transition that is assumed."], "ground_state": {"method": "r²SCAN", "program": "dft", "energy_above_hull_meV_per_atom": 15, "magnetic_order": "none"}, "notes_on_the_results": {"notes": ["Every transition is moved up by 1.08 eV, which makes the least direct gap 3.21 eV, as in HSE06. The band gap in HSE06 is 3.16 eV, and without phonons nothing is absorbed between the two.", "The transition across r²SCAN's least direct gap, at a point near k = (0.5, 0.47, 0), is weak: its Kane energy 2|p|²/m is 0.34 eV, as a mean over polarisations (0.52 along a, 0.51 along b and 0.00 along c). Several states lie at each end, and the Kane energy is summed over those at one end. The first transition at that point whose mean Kane energy is 1 eV or more lies 1.70 eV higher.", "Some polarisation reaches 1 per μm at 3.22 eV, and at 3.32 eV all of them do, a spread of 0.10 eV. By axis, it is first reached at 3.23 eV along a, 3.22 eV along b and 3.32 eV along c.", "Up to 10 eV, the mean ε₂, smoothed by 0.1 eV, has peaks of 6.1 at 5.8 eV, 6.5 at 7.3 eV and 4.3 at 9.2 eV.", "Sunlight (AM1.5G) offers 1.2 mA/cm² above the band gap of 3.16 eV, of which a film 500 nm thick on a mirror, with no reflection at its front, absorbs 0.9. With only the radiative loss of a perfect absorber with that gap, a film's efficiency would be 2.5%.", "The remaining notes are on the crystal's structure and ground state.", "The crystal lies 15 meV per atom above another structure of this formula, one built by analogy in space group C2/m."]}, "run_times": {"this_property": ["HSE06 single point with band energies (40 atoms, 18 k-points, bands at 11 k-points): 1.8 min on 16 vCPUs (Intel Xeon).", "r²SCAN single point with independent-particle optics (40 atoms, 32 k-points, 150 empty bands, k·p interpolation between the k-points): 12 min on 16 vCPUs (Intel Xeon).", "r²SCAN single point with independent-particle optics (40 atoms, 32 k-points, 1 k-point for the optics, 95 empty bands): 61 s on 4 vCPUs (AMD EPYC).", "Together these used 3.8 vCPU-hours."]}}